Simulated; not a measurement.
{"formula": "K3Fe2Cl9", "space_group": "P-3m1", "property": "Bader charges", "method": {"name": "r²SCAN+U+rVV10 (U = 2.5 eV on Fe), with Bader's analysis of the density", "program": "our DFT code", "known_error": "In our tests on over 100 crystals, our DFT code's and VASP's mean charges of an element differed by 0.01 e in the median, and by about 0.3 e at most, in perchlorates, where our DFT code's match a calculation with all the electrons."}, "notes": ["Sites are numbered by element in the order of the structure's list, and are given only where an element's atoms differ by 0.05 e or more.", "A Bader charge is not an oxidation state: in a salt it's usually smaller, and in an alloy it also counts how the atoms share the space.", "Our own script averages the atoms' charges, and gives any maximum of the density on a bond between two like atoms of a non-metal or metalloid to those atoms.", "The remaining notes are on the crystal's structure and ground state.", "In our tests on five chlorides and bromides, the gap in r²SCAN with a U was up to 1.5 eV too narrow.", "r²SCAN+U+rVV10 can choose the wrong magnetic order, or give one to a crystal that really has none."], "values": {"mean_charges_e": {"K": 0.89, "Fe": 1.65, "Cl": -0.66}, "charges_of_unlike_sites_e": {"Cl1": -0.71, "Cl2": -0.64}, "mean_basin_volumes_Å3": {"K": 21.2, "Fe": 9.2, "Cl": 28.9}}, "structure": {"cell": {"a": 6.837, "c": 8.457}, "sites": [["K", "1a", 0, 0, 0], ["K", "2d", "1/3", "2/3", 0.344], ["Fe", "2d", "1/3", "2/3", 0.8145], ["Cl", "3e", 0.5, 0, 0], ["Cl", "6i", 0.1689, 0.8311, 0.6748]], "relaxed_in": "r²SCAN+U+rVV10 (U = 2.5 eV on Fe)", "starting_structure": "a calculated one from the Alexandria database"}, "ground_state": {"method": "r²SCAN+U+rVV10", "program": "our DFT code", "energy_above_hull_meV_per_atom": 2, "magnetic_order": "antiferromagnetic"}, "run_times": {"this_property": ["Our DFT code, r²SCAN+U+rVV10 single point with Bader charges (14 atoms, 144 k-points, spin-polarised): 33 s on 16 vCPUs (Intel Xeon)."]}}